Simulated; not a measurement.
{"material": "amorphous Cu₇₀P₁₆Zr₁₄", "family": "amorphous metals", "design": {"base": "Cu", "second": "Zr", "second_percent": 14, "third": "P", "third_percent": 16, "fourth": null, "fourth_percent": 0}, "nominal_atomic_percent": {"Cu": 70.0, "P": 16.0, "Zr": 14.0}, "method": "The learned potential PET-MAD-S 1.6 cooled 6 melts of about 100 atoms (starting temperature 1800 to 2000 K) at 20 to 22 K/ps, with its pressure corrected to DFT's, to 45% of their starting temperature, and then to 300 K in a few ps. r²SCAN then relaxed each glass's atoms and volume at 0 K. So fast a quench leaves more disorder than a real glass has, and the composition may really crystallise or unmix. VASP then calculated the cells in r²SCAN at one k-point, without spin. A cell counts as relaxed if no force is over 0.15 eV/Å. A learned potential proposes how the ions follow a strain, and directions in which it slides are pinned. That can leave one cell's modulus a fifth too high. The moduli are Voigt's averages, an upper bound. Neighbours are counted within the mean of their solid-angle shells (but within 0.4 Å of the sum of their covalent radii for a pair of B or P with B, Si, P or Ge), and their means are over the atoms. The mean bond length averages each kind of bond's median. In the list of neighbours alone, the pairs of Zr with any metal are instead counted up to the first minimum in each pair's radial distribution function, pooled over our metallic glasses: 3.82 Å for Cu–Zr and 4.18 Å for Zr–Zr. Those minima are broad, and cutoffs that were 0.1 Å shorter would lower the count around Zr by 3%. The longest of those pairs needn't touch. The solid-angle shells leave out a large atom's furthest neighbours, so the mean coordination number is under this list's average of 12.3, and the mean bond length is shorter than it would be over this list's pairs. Counts up to those minima weren't in the check against measurements. The formation energy is from the elements' crystals and molecules, whose runs had their own cutoff and k-meshes, with no correction.", "check_against_measurements": {"summary": "Against measurements on amorphous metals, this method's mean error, and its root-mean-square error in a change, were: density 3% high and 9% (31 cases); Young's modulus 9% low and 17% (58 cases, and 2 with no value). Over amorphous materials of all sorts, they were 1% high and 2% for 50 bond lengths, and 1% high and 13% for 53 coordination numbers. No formation energy or thermal conductivity was compared. Magnetisations were compared almost only for alloys rich in Fe, Co and Ni. The spins start parallel, so a dilute alloy can keep a moment here and really be no ferromagnet, as Co₄₅Y₅₅ did, with 0.12 T.", "properties": {"density": {"bar": "missed, with an error in a change of 9%, against a bar of 5.5% and 80% for predicting no change", "least_change_taken_as_resolved": "10%"}, "Young's modulus": {"bar": "missed, with an error in a change of 17% (20% among films), against a bar of 11% and 81% for predicting no change", "least_change_taken_as_resolved": "22%"}}}, "caution": "Some of these results are doubtful; see the notes after them.", "density_g_per_cm3": {"mean": 7.601, "standard_error": 0.009, "cells": 6}, "youngs_modulus_gpa": null, "mean_coordination": {"mean": 11.523, "standard_error": 0.033, "cells": 6}, "mean_bond_length_angstrom": {"mean": 2.631, "standard_error": 0.002, "cells": 6}, "formation_energy_ev_per_atom": {"mean": -0.241, "standard_error": 0.006, "cells": 6}, "reuss_lower_bound_on_youngs_modulus_gpa": null, "neighbours": {"Cu": {"Cu": {"number": 8.857, "median_distance_angstrom": 2.553}, "P": {"number": 1.219, "median_distance_angstrom": 2.383}, "Zr": {"number": 1.967, "median_distance_angstrom": 2.979}}, "P": {"Cu": {"number": 5.333, "median_distance_angstrom": 2.383}, "Zr": {"number": 3.427, "median_distance_angstrom": 2.674}}, "Zr": {"Cu": {"number": 9.833, "median_distance_angstrom": 2.979}, "P": {"number": 3.917, "median_distance_angstrom": 2.674}, "Zr": {"number": 3.595, "median_distance_angstrom": 3.579}}}, "notes_on_the_results": {"known_limit": "A later test found that the cells of amorphous Cu₇₀P₁₆Zr₁₄ have partly unmixed. On average, Cu is 85% of the atoms in a cell's richer half and 53% in the other, where a random mix would give about 78% and 62%. The means over the cells may therefore depend on their size, and needn't be a uniform film's.", "why_null": "Values of youngs_modulus_gpa and reuss_lower_bound_on_youngs_modulus_gpa that aren't known to be sound are left out."}, "run_times": ["melt and quench on the learned potential PET-MAD-S 1.6 (with VASP's single points, to correct its pressure), 6 runs (100 atoms): 7,438 to 9,959 s each on 4 vCPUs (AMD EPYC).", "r²SCAN relaxation in VASP, 6 runs (100 atoms): 956 to 3,578 s each on 16 vCPUs (AMD EPYC, Intel Xeon).", "r²SCAN elastic constants in VASP, 6 runs (100 atoms): 1,323 to 2,606 s each on 16 vCPUs (AMD EPYC, Intel Xeon)."]}